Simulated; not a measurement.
{"material": "amorphous TiO₂", "defect": "Ga in place of Ti", "method": "These results are calculated by density functional theory, in the hybrid HSE06 unless a key names another functional. The film is modelled by 6 periodic cells, with no surface, which were chosen from 8 for a low energy and a wide gap. First the learned potential PET-MAD-S 1.6 quenched them from the melt at about 50 K/ps, with springs to keep hot anions from pairing. r²SCAN then aged each by keeping whichever of over 100 local disturbances lowered it, and r²SCAN+rVV10 relaxed it to zero stress. Plain r²SCAN then relaxed its atoms once more. Each site is a random Ti atom of a cell. The film only relaxes about the defect, and isn't melted or annealed with it, so an impurity that was there during growth may be bonded otherwise. Our plane-wave PAW DFT code relaxed each charge at fixed volume and spin, first in r²SCAN (500 eV) from distorted starts and from the neighbouring charges' structures, and then in HSE06 (450 eV) from the best of those, at Γ. Spin–orbit coupling and zero-point motion are left out. Charged cells have Kumagai and Oba's correction, and vertical levels that of Gake et al., both in our own code, with the film's dielectric constants from perturbation theory in r²SCAN, at Γ in one to three of its cells.", "known_error": "In our tests, mostly on vacancies, H and main-group guests in oxides and nitrides, a site's thermodynamic level in HSE06 moved by 0.05 eV in VASP at the same structures (root mean square), by 0.2 in a cell four times as large, and by 0.2 with 60% more starts, which moved a mean of six sites by 0.1. Most hardly moved, and a few by 1 eV or more. Those starts moved HSE06's vertical levels by 0.4 eV, and formation energies in both HSE06 and r²SCAN by 0.2, apart from two sites in Si₃N₄. Where we compared them, HSE06's gaps of such cells lay from about 1.5 eV under measured ones (SiO₂ and AlN) to about 1 over (Nb₂O₅), so whether a level near an edge is in a real film's gap isn't settled.", "check_against_measurements": "In HSE06, eleven vertical levels in amorphous oxides were 0.9 eV from measured absorption, photoemission and detrapping energies (root mean square), which misses our bar of 0.6, though an absorption also has the attraction that these leave out. The error in a change was 1.2 eV, against 2.1 for predicting none. HSE06's thermodynamic levels in two silicate glasses failed against redox potentials in melts: under 80% of pairs were in order, and changes were worse than predicting none. A melt compensates each charge and these cells don't, and the errors follow the defect's charge, by about 1 eV for each unit.", "definitions": "A level is the Fermi level at which two relaxed charges are equal in energy, whatever barrier lies between them. A vertical level keeps the atoms of its first charge, and has no attraction between electron and hole. Each method's edges are its own highest filled and lowest empty levels of the same cell with nothing added. They can be tail states, and they and the film's own traps can lie on the miscoordinated atoms that a fast quench leaves. U is the level at which a charge gains an electron less that at which it loses one. It is given only at sites where every carrier is on or beside the defect, and the spin on the Ga changes in both steps with no bond between anions made or broken, so its mean needn't be the difference of the mean levels. A carrier counts as spread if under about half of it lies in a sphere of 15 atoms' volume. So small a cell can't hold a shallow, hydrogen-like state. A state with no unpaired electron is spin-restricted. Each method has its own state of each charge, which is the lowest that it found, except that one with a spread carrier has to be 0.7 eV lower to count, and one with a carrier trapped elsewhere 0.5 eV. Charges that weren't tried can be lower, as the film itself can trap further carriers. A bond is any contact within 0.45 Å of the covalent radii's sum that no third atom bridges at over 80°. Formation energies have the Fermi level at the method's own valence edge, and exchange atoms with α-Ga and ω-Ti. They leave out what the glass itself gained, where undoing the defect shows a gain. If the Ga held all the change, its formal valence would be the charge plus 4. An atom's spin or share is that in its Voronoi cell.", "charges_tried": ["0", "−1", "−2", "−3"], "site": "4 of 6", "place_angstrom": [1.15, 9.03, 7.07], "bonds_of_the_Ti_that_was_there_in_r2scan": "O at 1.73, O at 1.88, O at 1.96, O at 2.04, O at 2.05, O at 2.13 Å", "the_host_cells_atoms_by_number_of_bonds_in_r2scan": {"O": {"2": 16, "3": 46, "4": 10}, "Ti": {"4": 2, "5": 7, "6": 22, "7": 5}}, "structure_before_relaxing_made_from_the_r2scan_host": {"lattice_angstrom": [[10.589, 0.21, 0.247], [0.209, 10.843, 0.093], [0.248, 0.098, 10.787]], "positions_angstrom": {"O1": [4.36, 4.48, 0.69], "O2": [4.4, 3.55, 3.91], "O3": [6.6, 5.68, 9.8], "O4": [8.26, 1.69, 6.59], "O5": [0.23, 1.23, 9.55], "O6": [7.53, 3.65, 0.26], "O7": [5.27, 7.75, 9.95], "O8": [6.3, 8.4, 4.4], "O9": [2.71, 1.0, 9.96], "O10": [9.65, 1.86, 1.42], "O11": [5.15, 6.38, 3.42], "O12": [9.17, 4.1, 5.79], "O13": [9.73, 1.47, 4.36], "O14": [2.16, 7.64, 7.29], "O15": [6.7, 1.44, 4.33], "O16": [5.92, 8.26, 1.43], "O17": [1.65, 4.91, 0.65], "O18": [1.21, 3.0, 5.16], "O19": [9.97, 8.36, 7.82], "O20": [5.02, 11.01, 8.32], "O21": [1.53, 2.36, 2.55], "O22": [9.52, 4.67, 0.93], "O23": [6.15, 6.33, 6.13], "O24": [5.36, 10.74, 5.59], "O25": [3.48, 8.51, 4.7], "O26": [8.58, 3.46, 3.26], "O27": [1.55, 10.95, 1.4], "O28": [8.72, 2.81, 9.04], "O29": [8.7, 8.13, 2.75], "O30": [2.65, 4.91, 3.05], "O31": [4.94, 8.17, 7.07], "O32": [1.84, 6.01, 9.26], "O33": [10.25, 10.26, 3.14], "O34": [4.23, 5.68, 8.46], "O35": [10.91, 2.48, 7.53], "O36": [5.1, 2.55, 6.89], "O37": [10.17, 9.68, 0.49], "O38": [9.34, 7.13, 9.93], "O39": [0.26, 6.91, 0.8], "O40": [6.67, 3.71, 5.25], "O41": [6.74, 1.2, 0.63], "O42": [2.88, 9.31, 10.65], "O43": [2.73, 1.71, 7.47], "O44": [11.11, 8.79, 5.41], "O45": [5.82, 2.89, 9.52], "O46": [7.45, 5.16, 7.65], "O47": [3.3, 1.69, 4.91], "O48": [8.9, 10.67, 8.82], "O49": [8.42, 9.99, 5.31], "O50": [7.3, 6.3, 1.31], "O51": [4.2, 1.84, 1.37], "O52": [4.95, 10.31, 0.23], "O53": [2.67, 10.22, 6.71], "O54": [0.58, 3.67, 9.79], "O55": [10.02, 5.3, 8.28], "O56": [1.89, 4.13, 7.5], "O57": [6.98, 10.3, 2.7], "O58": [10.8, 6.26, 3.55], "O59": [3.26, 3.32, 9.47], "O60": [7.68, 5.84, 3.73], "O61": [0.97, 5.72, 5.89], "O62": [1.43, 8.18, 2.59], "O63": [10.82, 11.07, 6.74], "O64": [1.62, 10.93, 4.31], "O65": [6.15, 3.85, 2.23], "O66": [8.93, 6.74, 6.02], "O67": [0.88, 9.55, 8.85], "O68": [3.35, 6.85, 1.35], "O69": [7.35, 7.69, 8.48], "O70": [3.64, 5.91, 5.79], "O71": [7.95, 9.17, 10.67], "O72": [3.68, 9.83, 2.31], "Ti73": [6.67, 10.25, 0.93], "Ti74": [4.72, 7.19, 5.14], "Ti75": [4.5, 4.93, 2.55], "Ti76": [3.33, 4.97, 10.17], "Ti77": [9.33, 1.34, 7.91], "Ti78": [10.54, 7.0, 5.12], "Ti79": [0.19, 1.1, 2.45], "Ti80": [3.29, 0.39, 0.86], "Ti81": [7.06, 7.41, 10.6], "Ti82": [7.59, 5.26, 5.56], "Ti83": [10.26, 8.7, 2.05], "Ti84": [9.67, 3.01, 10.75], "Ti85": [5.87, 6.61, 8.03], "Ti86": [2.47, 3.14, 3.86], "Ti87": [4.48, 9.92, 6.96], "Ti88": [1.69, 1.22, 5.97], "Ti89": [2.62, 5.83, 7.33], "Ti90": [1.63, 6.22, 1.99], "Ti91": [8.24, 2.57, 4.84], "Ti92": [4.11, 8.37, 0.59], "Ti93": [7.24, 4.03, 9.18], "Ti94": [2.43, 9.41, 3.56], "Ti95": [5.74, 2.72, 0.76], "Ti96": [8.95, 6.79, 8.0], "Ti97": [1.48, 10.5, 10.35], "Ti98": [6.82, 10.24, 4.49], "Ti99": [10.8, 4.31, 6.84], "Ti100": [9.6, 9.2, 9.55], "Ti101": [10.9, 5.87, 10.48], "Ti102": [1.59, 2.42, 8.87], "Ti103": [5.2, 2.29, 5.07], "Ti104": [4.44, 1.93, 8.4], "Ti105": [7.01, 7.44, 2.92], "Ti106": [10.11, 10.49, 5.02], "Ti107": [7.96, 4.62, 2.05], "Ga108": [1.15, 9.03, 7.07]}}, "gap_in_hse06_ev": 4.23, "gap_in_r2scan_ev": 2.96, "levels": [{"charges": "0/−1", "above_valence_edge_in_hse06_ev": 1.19, "below_conduction_edge_in_hse06_ev": 3.05, "above_valence_edge_in_r2scan_ev": 0.53, "notes_on_hse06": ["Here the spin changes on the atoms beside the Ga, and hardly on the Ga itself."]}, {"charges": "−1/−2", "above_valence_edge_in_hse06_ev": 3.5, "below_conduction_edge_in_hse06_ev": 0.74, "above_valence_edge_in_r2scan_ev": 2.89, "notes_on_hse06": ["Here a carrier lies mainly on the film's atoms beyond the defect's first neighbours at charge −2, in a trap that the film has anyway or that the defect made."]}, {"charges": "−2/−3", "above_valence_edge_in_hse06_ev": 3.71, "below_conduction_edge_in_hse06_ev": 0.53, "above_valence_edge_in_r2scan_ev": 3.02, "notes_on_hse06": ["Here a carrier lies mainly on the film's atoms beyond the defect's first neighbours at charge −2 and −3, in a trap that the film has anyway or that the defect made."]}], "vertical_levels": [{"from_charge": "0", "to_charge": "−1", "above_valence_edge_in_hse06_ev": 2.69, "below_conduction_edge_in_hse06_ev": 1.55}], "states_in_hse06": [{"charge": "0", "unpaired_electrons": 1, "carriers": "on or beside the defect", "lowest_of_the_charges_tried_at_fermi_levels": "below 1.19 eV", "formation_energy_in_r2scan_ev": 5.85, "bonds_of_the_added_Ga": "O at 1.89, O at 1.91, O at 1.97, O at 1.98, O at 2.00, O at 2.06 Å", "atoms_with_most_spin": [{"atom": "O14", "spin": 0.87, "from_the_added_atom_angstrom": 1.9, "bonds": "Ga at 1.91, Ti at 1.94 Å"}], "other_minima": [{"uncorrected_energy_over_this_in_hse06_ev": 0.73, "unpaired_electrons": 1}], "unpaired_electrons_tried_in_either_method": [1], "starts": {"HSE06": 3, "r²SCAN": 8}, "largest_force_ev_per_angstrom": 0.024, "relaxed_positions_of_atoms_that_moved_over_0.15_angstrom": {"O14": [2.23, 7.68, 7.44], "Ga108": [1.08, 9.15, 7.02]}}, {"charge": "−1", "unpaired_electrons": 0, "lowest_of_the_charges_tried_at_fermi_levels": "above 1.19 eV and below 3.50 eV", "formation_energy_in_r2scan_ev": 6.38, "correction_included_in_hse06_ev": 0.08, "bonds_of_the_added_Ga": "O at 1.82, O at 1.90, O at 1.98, O at 2.00, O at 2.04, O at 2.10 Å", "unpaired_electrons_tried_in_either_method": [0], "starts": {"HSE06": 1, "r²SCAN": 8}, "largest_force_ev_per_angstrom": 0.04, "relaxed_positions_of_atoms_that_moved_over_0.15_angstrom": {"O24": [5.36, 10.58, 5.61], "Ti89": [2.54, 5.97, 7.32]}}, {"charge": "−2", "unpaired_electrons": 1, "carriers": "some trapped elsewhere in the film", "lowest_of_the_charges_tried_at_fermi_levels": "above 3.50 eV and below 3.71 eV", "formation_energy_in_r2scan_ev": 9.27, "correction_included_in_hse06_ev": 0.23, "bonds_of_the_added_Ga": "O at 1.82, O at 1.91, O at 1.96, O at 1.97, O at 2.07, O at 2.10 Å", "atoms_with_most_spin": [{"atom": "Ti88", "spin": 0.86, "from_the_added_atom_angstrom": 3.2, "bonds": "O at 2.00, O at 2.07, O at 2.08, O at 2.09, O at 2.13, O at 2.22, O at 2.27 Å"}], "unpaired_electrons_tried_in_either_method": [1], "starts": {"HSE06": 2, "r²SCAN": 11}, "largest_force_ev_per_angstrom": 0.02, "relaxed_positions_of_atoms_that_moved_over_0.15_angstrom": {"O18": [1.29, 3.13, 5.17], "O24": [5.35, 10.56, 5.6], "O47": [3.43, 1.75, 4.81], "Ti89": [2.54, 5.99, 7.33]}}, {"charge": "−3", "unpaired_electrons": 2, "carriers": "some trapped elsewhere in the film", "lowest_of_the_charges_tried_at_fermi_levels": "above 3.71 eV", "formation_energy_in_r2scan_ev": 12.29, "correction_included_in_hse06_ev": 0.39, "bonds_of_the_added_Ga": "O at 1.82, O at 1.91, O at 1.96, O at 1.97, O at 2.07, O at 2.08 Å", "atoms_with_most_spin": [{"atom": "Ti88", "spin": 0.86, "from_the_added_atom_angstrom": 3.2, "bonds": "O at 2.00, O at 2.08, O at 2.08, O at 2.08, O at 2.14, O at 2.22, O at 2.26 Å"}, {"atom": "Ti93", "spin": 0.81, "from_the_added_atom_angstrom": 7.1, "bonds": "O at 1.94, O at 1.94, O at 1.97, O at 1.99, O at 2.09 Å"}], "other_minima": [{"uncorrected_energy_over_this_in_hse06_ev": 0.83, "unpaired_electrons": 0}], "unpaired_electrons_tried_in_either_method": [0, 2], "starts": {"HSE06": 2, "r²SCAN": 20}, "largest_force_ev_per_angstrom": 0.038, "relaxed_positions_of_atoms_that_moved_over_0.15_angstrom": {"O2": [4.41, 3.7, 3.92], "O6": [7.55, 3.52, 0.33], "O18": [1.29, 3.13, 5.16], "O24": [5.34, 10.56, 5.6], "O47": [3.44, 1.76, 4.84], "Ti89": [2.55, 5.99, 7.33], "Ti103": [5.23, 2.44, 5.06]}}]}